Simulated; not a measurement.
{"formula": "Fe3O3(PO4)", "space_group": "R3m", "property": "piezoelectric response", "method": {"name": "r²SCAN+U (U = 2.5 eV on Fe), from the Berry phases and stresses of strained cells, the Born charges and the vibrations at Γ, at 0 K, with those charges from Berry phases, and with the electronic permittivity in HSE06, in its magnetic order", "program": "dft", "known_error": "In our tests of r²SCAN on three crystals like wurtzite, d₃₃ was 2 to 20% from the measured one, and a soft crystal's coefficients, or those whose electrons' and atoms' parts largely cancel, can be much further off; none of those tests was on a magnet."}, "notes": ["Perturbation theory here doesn't take r²SCAN with spin, so the electronic permittivity, on which k² and g rest in part, is HSE06's. In our tests HSE06's electronic permittivity was 5% below the measured one in MnO, and 7 to 25% below PBEsol+U's in four oxides.", "The coefficients are the independent ones of one domain, in Voigt's notation, with x along a and y in the plane of a and b. e is for a held strain, and d for a free crystal.", "The remaining notes are on the crystal's structure and ground state.", "In our tests on oxides, the gap in r²SCAN with a U missed measured ones by 0.5 eV on average, and was about as often too wide as too narrow.", "r²SCAN+U can choose the wrong magnetic order, or give one to a crystal that really has none."], "structure": {"cell": {"a": 8.03, "c": 6.871}, "sites": [["Fe", "9b", 0.1298, 0.8702, 0], ["P", "3a", 0, 0, 0.5922], ["O", "3a", 0, 0, 0.8223], ["O", "9b", 0.2066, 0.7934, 0.7745], ["O", "9b", 0.2283, 0.7717, 0.1966]], "relaxed_in": "r²SCAN+U (U = 2.5 eV on Fe)", "starting_structure": "a measured one from the Crystallography Open Database"}, "values": {"largest_longitudinal_e_C_per_m2": 0.84, "largest_longitudinal_d_pC_per_N": 5.9, "largest_shear_d_pC_per_N": 10.8, "size_of_hydrostatic_d_pC_per_N": 3.2, "largest_longitudinal_g_mV_m_per_N": 55.6, "largest_thickness_coupling_k2_percent": 2.8, "largest_shear_thickness_coupling_k2_percent": 4.3, "largest_clamped_film_e31f_C_per_m2": 0.73, "largest_harvesting_figure_GPa": 5.1, "e_C_per_m2": {"e15": 0.35, "e22": 0.52, "e31": 0.51, "e33": 0.4}, "d_pC_per_N": {"d15": 3.8, "d22": 5.1, "d31": 1.7, "d33": -0.2}, "elastic_constants_GPa": {"C11": 205, "C12": 110, "C13": 131, "C33": 266, "C44": 63.8, "C14": -10.4}}, "ground_state": {"method": "r²SCAN+U", "program": "dft", "energy_above_hull_meV_per_atom": 6, "magnetic_order": "antiferromagnetic"}, "notes_on_the_results": {"notes": ["The longitudinal e is largest in size along (x, y, z) = (0.00, 0.88, 0.48), at +0.84 C/m². Of that, −0.24 comes from the electrons with the atoms held, and +1.08 from the atoms' shifts.", "A plate's most nearly longitudinal thickness vibration has a coupling k² of up to 2.8%, with the plate's normal along (x, y, z) = (0.00, 0.91, 0.41). Along it, the static permittivity with the cell held is 11.1, and the stiffness against stretching is 235 GPa. A shear thickness vibration's k² is up to 4.3%, with the normal along a. Its motion is along (x, y, z) = (0.00, −0.49, 0.87), with an e of 0.56 C/m² in size and a stiffness at zero field of 68.7 GPa. The static permittivity along that normal is 11.4.", "In a film that its substrate holds in the plane, the transverse coefficient e₃₁,f, which is the charge on its faces for a stretch in the plane, is up to 0.73 C/m² in size, with the film's normal along (x, y, z) = (0.00, 0.99, 0.14). With that normal, e₃₁,f is −0.73 C/m² for a stretch along (x, y, z) = (1.00, 0.00, 0.00), against −0.40 for one across that. Of the −0.73, +0.35 comes from the electrons with the atoms held, and −1.08 from the atoms' shifts. The harvesting figure e₃₁,f²/ε is up to 5.1 GPa, with the normal along (x, y, z) = (0.00, 0.99, 0.15), where the film's relative permittivity is 11.6.", "In size, the largest longitudinal d is 5.9 pC/N, along (x, y, z) = (0.00, 0.96, 0.28). The largest voltage coefficient g of a plate with electrodes on its faces, which is d over the free crystal's permittivity, both along its normal, is 55.6 mV m/N, along (x, y, z) = (0.00, 0.95, 0.30). The largest shear coefficient of any cut is 10.8 pC/N in size, with the field along a, and the shear in a plane that contains the field. The hydrostatic coefficient, which is the polarisation that an equal pressure on all sides gives, is 3.2 pC/N in size. For a field along the polar axis, in whichever sense gives the larger result, the least of the three principal strain coefficients is −0.2 pC/N. That is no further from zero than its error of 0.8 pC/N, so its sign isn't settled.", "For comparison, the crystal was relaxed again and calculated wholly in PBEsol, with a U of 3.5 eV on Fe. Its volume there is 0.3% smaller. That gives a largest longitudinal e of 0.78 C/m² and d of 6.2 pC/N. That relaxation, and any run in PBEsol with phonons or Berry phases, count in this record's times, but not in its values."]}, "run_times": {"this_property": ["r²SCAN+U finite-difference Γ-point phonons with their ground state (22 atoms, 4×4×4 k-mesh, spin-polarised): 10 min on 16 vCPUs (AMD EPYC).", "r²SCAN+U single point with Berry-phase polarisation, 21 runs (22 atoms, spin-polarised): from 41 s to 2.4 min (both of those: 5×5×5 k-mesh) on 16 vCPUs (AMD EPYC), summing to 34 min.", "r²SCAN+U single point with Berry-phase polarisation (22 atoms, 4×4×4 k-mesh, spin-polarised): 65 s on 4 vCPUs (AMD EPYC).", "HSE06 single point (22 atoms, 3×3×3 k-mesh, spin-polarised): 32 s on 16 vCPUs (AMD EPYC).", "HSE06 DFPT permittivity and Born charges with their ground state (22 atoms, 3×3×3 k-mesh, spin-polarised): 4.6 min on 32 vCPUs (AMD EPYC).", "PBEsol+U single point, 2 runs (22 atoms, spin-polarised): 15 s (50 k-points) and 26 s (175 k-points) on 4 vCPUs (AMD EPYC).", "PBEsol+U relaxation (22 atoms, 50 k-points, spin-polarised, 6 steps): 10 s on 16 vCPUs (AMD EPYC).", "PBEsol+U single point with band energies, 2 runs (22 atoms, 175 k-points, spin-polarised): 14 s (bands at 20 k-points) and 25 s (bands at 50 k-points) on 16 vCPUs (AMD EPYC).", "PBEsol+U DFPT Γ-point phonons, permittivity and Born charges with their ground state (22 atoms, 4×4×4 k-mesh, 4×4×4 k-mesh for the field's response in a reduced basis, spin-polarised): 19 min on 16 vCPUs (AMD EPYC).", "PBEsol+U single point with Berry-phase polarisation, 5 runs (22 atoms, 4×4×4 k-mesh, spin-polarised): 58 s to 1.7 min each on 4 vCPUs (AMD EPYC), summing to 7.5 min.", "Together these used 20 vCPU-hours."]}}